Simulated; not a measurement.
{"formula": "WS2", "space_group": "P6_3/mmc", "property": "point defect", "of": {"defect": "interstitial Na"}, "method": {"name": "r²SCAN+rVV10 supercell at one k-point, searched from several starting structures in PBEsol, corrected for its size, and set against HSE06's band edges, with the energies of the states that are stable or nearly so from a larger supercell of 114 atoms", "program": "VASP 6.6.1, with our DFT code for the band edges and the permittivity, and pydefect 0.10.1 for the correction", "known_error": "This sort of defect wasn't checked systematically, but donors' levels deeper than 0.1 eV were 0.4 eV from measured ones on average, and anion vacancies' 0.6 eV; formation energies were 0.5 eV off for Schottky and Frenkel pairs, nearly all in halides, and a like calculation of neutral oxygen vacancies was 0.8 eV off; those tests had no larger supercell."}, "notes": ["Charges from +1 to −1 were calculated, in a supercell of 54 atoms whose images lie 9.5 Å apart. There, at one mean-value k-point, away from Γ, VASP relaxed eight defect structures with PBEsol, and then, with r²SCAN+rVV10, the best at each charge that the defect held. A relaxation stops, often at its first step in the second functional, once it is predicted to gain under 4 meV more in the first or 8 meV in the second, and that gain is counted. One that runs out of steps may have up to 50 meV left. The size correction (after Kumagai and Oba) uses a static permittivity of 5.4 to 13.3 by axis.", "Only its likeliest places were calculated, so a lower one may have been missed. Only the nearest neighbours are listed, so longer bonds may be left out.", "The remaining notes are on the crystal's structure and ground state.", "The gap in r²SCAN+rVV10 is typically 20 to 30% too narrow, by our tests."], "values": {"host_band_gap_eV": 1.58, "stable_charges": [1, 0], "transition_levels": [{"charges": "+1/0", "above_valence_band_eV": 1.5, "below_conduction_band_eV": 0.08, "kind": "shallow donor"}], "formation_energy_with_fermi_level_at_valence_band_top_eV": {"+1": 0.17, "0": 1.68}, "formation_energy_with_fermi_level_in_mid_gap_eV": 0.96, "growth_for_these_energies": {"favours_the_defect": "most", "chemical_potentials_from_elements_at_0_K_eV": {"Na": -1.22}, "in_equilibrium_with": ["elemental W", "solid Na₂S from the Materials Project"]}}, "structure": {"cell": {"a": 3.17, "c": 12.492}, "sites": [["W", "2c", "1/3", "2/3", 0.25], ["S", "4f", "1/3", "2/3", 0.6249]], "relaxed_in": "r²SCAN+rVV10", "starting_structure": "a measured one from the Crystallography Open Database"}, "ground_state": {"method": "r²SCAN+rVV10", "program": "our DFT code", "energy_above_hull_meV_per_atom": 0, "magnetic_order": "none"}, "notes_on_the_results": {"notes": ["Aligned by the mean electrostatic potential, HSE06's valence-band top lies 0.23 eV below r²SCAN+rVV10's, and its conduction-band bottom 0.20 eV above r²SCAN+rVV10's, whose gap is 1.15 eV with the supercell's settings. These values leave out spin–orbit coupling, which narrows the ground state's gap by 0.05 eV. Unless it is said below, a deep level stays put while those edges move, so its depth changes by that edge's shift.", "With r²SCAN+rVV10, VASP also relaxed the states that are stable or nearly so in a larger supercell, of 114 atoms whose images lie 13.8 Å apart, and corrected them likewise. That changed their energies by +0.11 eV at +1. The results include those changes, while the structures and any other state's energy are the first cell's. Counting from the valence-band top, the first cell alone gave (+1/0) shallow, about 0.076 eV from the conduction-band bottom by a hydrogen-like model. A still larger cell might move the formation energy by up to as much again, either way.", "The level (+1/0) is shallow: no deeper state of its electron was found by a search that began in PBEsol, and a hydrogen-like model with a calculated band mass of 0.55 free-electron masses binds it by roughly 0.076 eV.", "At a charge of +1, it has 6 S at 2.55 Å.", "From its element at 0 K, whatever else that would form, it costs 1.22 eV less.", "The functionals r²SCAN+rVV10 and HSE06 agree that this defect can turn positive (a donor level), and that it is stable at a charge of +1 and 0. A level counts here however deep it is, and needn't dope the crystal. The one level that can be compared is (+1/0): r²SCAN+rVV10 and HSE06 make it shallow by the same hydrogen-like model, and differ by under 1% of the gap. These results aren't independent: the hybrid starts from r²SCAN+rVV10's structures and spins and tries no other charge, and r²SCAN+rVV10 takes HSE06's band edges. The defect wasn't calculated in DD-RSH-CAM.", "Across a series of dopants between the atoms in this crystal, r²SCAN+rVV10, HSE06 and DD-RSH-CAM only partly agree on the trend of the levels that all three give as values. Among 6 dopants, 10 pairs of those levels have the same charges and lie at least 5% of the gap apart in some functional, and all three put 7 of these pairs in the same order. That leaves out any level that one of them doesn't settle, on which they may agree less. On whether a dopant can turn positive, negative, both or neither anywhere in the gap, they agree for 10 of the 11 whose stable charges all three give."]}, "run_times": {"this_property": ["Our DFT code, r²SCAN single point, 2 runs (6 atoms): 5 s (98 k-points) and 5 s (432 k-points) on 4 vCPUs (AMD EPYC).", "Our DFT code, r²SCAN single point with band energies, 4 runs (6 atoms): from 4 s (98 k-points, bands at 7 k-points) to 5 s (98 k-points, bands at 21 k-points) on 4 vCPUs (AMD EPYC), summing to 18 s.", "Our DFT code, HSE06 single point with band energies (6 atoms, 243 k-points, bands at 4 k-points): 33 s on 16 vCPUs (AMD EPYC).", "Our DFT code, r²SCAN DFPT Γ-point phonons, permittivity and Born charges with their ground state (6 atoms, 243 k-points, further k-points of its own for the field's response): 18 s on 16 vCPUs (AMD EPYC).", "pydefect, finite-size charge corrections, 9 runs: 2 s each on 4 vCPUs (AMD EPYC), summing to 18 s.", "Its runs, timed or not, include those on the perfect crystal, and any on an element, but not those behind its hull of competing phases."]}}